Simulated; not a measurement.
{"formula": "Mg2CdZnO4", "space_group": "I-42m", "property": "point defect", "of": {"defect": "Mg on Zn's site"}, "method": {"name": "DD-RSH-CAM supercell at one k-point, with the atoms held where r²SCAN left them after a search in PBEsol, and corrected for its size", "program": "VASP 6.6.1, with our DFT code for the band gap and the permittivities, and pydefect 0.10.1 for the correction"}, "notes": ["Charges from +2 to −2 were calculated, in a supercell of 80 atoms whose images lie 10.4 Å apart. There, at one mean-value k-point, away from Γ, VASP relaxed 15 defect structures with PBEsol, and then, with r²SCAN, the best at each charge that the defect held. A relaxation stops, often at its first step in the second functional, once it is predicted to gain under 4 meV more in the first or 8 meV in the second, and that gain is counted. One that runs out of steps may have up to 50 meV left. The size correction (after Kumagai and Oba) uses a static permittivity of 7.2 to 7.5 by axis.", "An electron that might trap itself beside it wasn't sought. This Mg has no valence electron left to give once the defect's charge is 0, so at +2 the further holes are on the host's atoms. Only the nearest neighbours are listed, so longer bonds may be left out.", "In our tests on nine oxides of Zn, Cd or main-group metals, DD-RSH-CAM's gap was always wider than the measured one, by 0.7 eV on average. So this gap may be too wide, and levels may lie nearer one edge or both than is given.", "The remaining notes are on the crystal's structure and ground state.", "The gap of an oxide of Zn, Cd, In or tetravalent Sn in r²SCAN is often half the real one."], "caution": "Some of these results are doubtful; see the notes after them.", "values": {"host_band_gap_eV": 4.56, "stable_charges": null, "transition_levels": [{"charges": "+2/0", "above_valence_band_eV": null, "below_conduction_band_eV": null}]}, "structure": {"cell": {"a": 4.707, "c": 9.241}, "sites": [["Mg", "4d", 0, 0.5, 0.25], ["Cd", "2a", 0, 0, 0], ["Zn", "2b", 0, 0, 0.5], ["O", "8i", 0.2304, 0.2304, 0.3649]], "relaxed_in": "r²SCAN", "starting_structure": "a calculated one from the Alexandria database"}, "ground_state": {"method": "r²SCAN", "program": "our DFT code", "energy_above_hull_meV_per_atom": 99, "magnetic_order": "none"}, "notes_on_the_results": {"notes": ["VASP then ran DD-RSH-CAM on two of the defect's structures and on the perfect cell, with the atoms held. Those are the states that were stable in r²SCAN or might become so, and the hybrid hasn't tested any other charge. The valence-band top is the perfect cell's highest level, moved by r²SCAN's step from its k-point to the true top, and the gap of 4.6 eV is DD-RSH-CAM's by our DFT code. DD-RSH-CAM's share of exact exchange falls from 100% at short range to 27% at long range, which is the inverse of the crystal's electronic permittivity, and is half way between at 0.4 Å.", "As the Fermi level rises through the gap, the defect's charge seems to go from +2 to 0. (+2/0) isn't settled: at a charge of +1, no state was found that holds its electron, but with a calculated band mass of 0.28 free-electron masses that would be bound too tightly for a hydrogen-like model. Whatever that state's energy, the charges +2 and 0 cross 0.60 eV above the valence-band top and 3.96 eV below the conduction-band bottom. The charge of 0 may not be stable at all, since the state at a charge of +1 may lie lower. No negative state was found to be stable in the gap.", "Counting from the valence-band top, the study from r²SCAN's energies, in HSE06's gap of 3.0 eV, has no level in the gap.", "At a charge of 0, it has 4 O at 1.97 Å, where Zn had 4 O at 1.98 Å. At a charge of +2, it has 4 O at 1.87 to 1.99 Å, where Zn had 4 O at 1.98 Å, and lies 0.3 Å off the site, and 2 O atoms have moved 0.8 Å off their sites, and two O have formed a bond of 1.56 Å.", "At a charge of +2, DD-RSH-CAM leaves a force of 1.5 eV/Å, net of any in the perfect cell, on an atom, so that state might gain up to some tenths of an eV by relaxing."], "on_the_method": {"known_error": "This sort of defect wasn't checked systematically, but donors' levels deeper than 0.1 eV were 0.4 eV from measured ones on average, and anion vacancies' 0.2 eV."}}, "run_times": {"this_property": ["Our DFT code, r²SCAN DFPT permittivity and Born charges with their ground state (8 atoms, 128 k-points, further k-points of its own for the field's response): 32 s on 4 vCPUs (AMD EPYC).", "Our DFT code, RPA@r²SCAN dielectric matrix at one q-point with its ground state (8 atoms, 9 k-points, 919 empty bands, 150 eV screening cutoff): 16 s on 16 vCPUs (Intel Xeon).", "Our DFT code, DD-RSH-CAM single point (8 atoms, 5×5×5 k-mesh): 21 s on 16 vCPUs (Intel Xeon).", "Our DFT code, DD-RSH-CAM's screened stand-in single point with band energies (8 atoms, 5×5×5 k-mesh, bands at 1 k-point): 25 s on 16 vCPUs (Intel Xeon).", "Our DFT code, r²SCAN single point (8 atoms, 5×5×5 k-mesh): 4 s on 4 vCPUs (AMD EPYC 9R45).", "Our DFT code, HSE06 single point with band energies (8 atoms, 5×5×5 k-mesh, bands at 1 k-point): 26 s on 16 vCPUs (Intel Xeon).", "Our DFT code, r²SCAN single point with band energies (8 atoms, 6×6×6 k-mesh, bands at 4 k-points): 7 s on 4 vCPUs (Intel Xeon).", "Our DFT code, r²SCAN DFPT Γ-point phonons, permittivity and Born charges with their ground state (8 atoms, 128 k-points, further k-points of its own for the field's response): 39 s on 4 vCPUs (AMD EPYC).", "pydefect, finite-size charge corrections, 18 runs: 2 to 3 s each on 4 vCPUs, summing to 42 s.", "Its runs, timed or not, include those on the perfect crystal, and the semilocal search for the defect's structures."]}}